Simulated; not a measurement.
{"formula": "Li11GeAs5", "space_group": "Cm", "property": "relaxed structure and formation energy", "method": {"name": "r²SCAN", "program": "dft", "known_error": "On compounds other than oxides and halides in our tests, it missed measured formation enthalpies by 0.06 eV per atom and volumes by 1.6% on average. Its competing phases and elements may have used any of our builds. Put on one zero, their energies agreed within 0.13 meV per atom in nine of ten, but about one magnetic run in fifty ended in another state."}, "notes": ["A learned potential took the relaxation's first steps, and DFT finished it. No distortion of lower symmetry was looked for, except any that an order of spins or orbitals brings, so the crystal may be unstable against one.", "The hull is built from a list of measured and predicted phases of these elements, in the same method. Most of those were relaxed by a learned potential and then loosely by DFT, which in a few left the potential's cell as it was.", "A label such as Li1 counts that element's sites, in the structure's order.", "The formation energy is relative to bcc Li, diamond Ge and black As (not its usual form).", "Our list of phases has no other structure of this formula, so none was compared."], "caution": "Some of these results are doubtful; see the notes after them.", "structure": {"cell": {"a": 14.229, "b": 4.238, "c": 10.591, "beta": 118.61}, "sites": [["Li", "2a", 0, 0, 0], ["Li", "2a", 0.0016, 0, 0.5201], ["Li", "2a", 0.1784, 0, 0.8223], ["Li", "2a", 0.1988, 0, 0.3285], ["Li", "2a", 0.3992, 0, 0.2123], ["Li", "2a", 0.5659, 0, 0.1628], ["Li", "2a", 0.6001, 0, 0.9319], ["Li", "2a", 0.5999, 0, 0.4415], ["Li", "2a", 0.789, 0, 0.7297], ["Li", "2a", 0.7998, 0, 0.2482], ["Li", "2a", 0.816, 0, 0.0151], ["Ge", "2a", 0.4064, 0, 0.6509], ["As", "2a", 0.0027, 0, 0.2658], ["As", "2a", 0.2018, 0, 0.0861], ["As", "2a", 0.3898, 0, 0.8735], ["As", "2a", 0.5851, 0, 0.6783], ["As", "2a", 0.8055, 0, 0.5008]], "relaxed_in": "r²SCAN", "before_relaxation": {"source": "a guess, made by putting other elements into another crystal's structure, and relaxing or resizing it with learned potentials", "space_group": "Cm", "cell": {"a": 14.203, "b": 4.27, "c": 10.591, "beta": 118.64}, "sites": [["Li", "2a", 0, 0, 0], ["Li", "2a", 0.0034, 0, 0.5193], ["Li", "2a", 0.1786, 0, 0.8193], ["Li", "2a", 0.2019, 0, 0.327], ["Li", "2a", 0.4012, 0, 0.2053], ["Li", "2a", 0.5711, 0, 0.1621], ["Li", "2a", 0.5972, 0, 0.9257], ["Li", "2a", 0.6014, 0, 0.4406], ["Li", "2a", 0.7937, 0, 0.7289], ["Li", "2a", 0.8046, 0, 0.2481], ["Li", "2a", 0.8119, 0, 0.0102], ["Ge", "2a", 0.4066, 0, 0.6458], ["As", "2a", 0.0039, 0, 0.2635], ["As", "2a", 0.2028, 0, 0.083], ["As", "2a", 0.391, 0, 0.8709], ["As", "2a", 0.587, 0, 0.6769], ["As", "2a", 0.8077, 0, 0.499]]}}, "values": {"formation_energy_eV_per_atom": -0.714, "energy_above_hull_meV_per_atom": 14, "cohesive_energy_eV_per_atom": 2.81, "band_gap_eV": 0.0, "states_at_fermi_level_per_eV_per_atom": 0.02, "unenhanced_sommerfeld_coefficient_mJ_per_K2_per_mol_of_atoms": 0.05, "density_g_per_cm3": 3.1, "volume_Å3_per_atom": 16.49, "magnetic_order": "none", "dimensions_of_bonding": 3, "is_polar": true, "nearest_neighbours_Å": {"Ge–As": 2.42, "Li–As": 2.47, "Li–Li": 2.59}, "neighbours": {"Li1": "4 As (1 at 2.56, 2 at 2.60 and 1 at 2.80 Å) and 3 Li (2 at 2.61 and 1 at 2.70 Å) [LiAs₄ tetrahedron, angles 100 to 119°]", "Li2 and Li4": "4 As at 2.54 to 2.73 Å and 4 Li at 2.82 to 2.98 Å [LiAs₄ tetrahedron, angles 101 to 115°]", "Li3": "4 As (2 at 2.58, 1 at 2.65 and 1 at 2.79 Å) and 5 Li (2 at 2.88, 2 at 2.94 and 1 at 2.98 Å) [LiAs₄ tetrahedron, angles 102 to 113°]", "Li5": "3 As (1 at 2.47 and 2 at 2.49 Å) and 6 Li at 2.66 to 2.81 Å", "Li6": "8 Li at 2.61 to 3.00 Å and 3 As (2 at 2.73 and 1 at 2.88 Å) [2 more As at 3.22 Å]", "Li7": "4 As (1 at 2.59, 2 at 2.64 and 1 at 2.75 Å), 6 Li at 2.71 to 2.88 Å and 1 Ge at 2.93 Å [LiAs₄ tetrahedron, angles 103 to 113°]", "Li8": "4 As (1 at 2.62, 1 at 2.68 and 2 at 2.72 Å) and 2 Li at 2.72 and 2.75 Å [LiAs₄ tetrahedron, angles 102 to 114°]", "Li9": "4 As (1 at 2.54, 2 at 2.60 and 1 at 2.68 Å), 5 Li at 2.86 to 3.07 Å and 2 Ge at 3.05 Å [LiAs₄ tetrahedron, angles 106 to 113°]", "Li10": "7 Li at 2.59 to 3.00 Å and 4 As (1 at 2.64, 2 at 2.66 and 1 at 2.80 Å) [LiAs₄ tetrahedron, angles 104 to 114°]", "Li11": "8 Li at 2.59 to 2.94 Å and 5 As (1 at 2.71, 2 at 2.98 and 2 at 3.06 Å) [1 more As at 3.51 Å]", "Ge": "4 As (1 at 2.42, 1 at 2.48 and 2 at 2.63 Å) and 3 Li (1 at 2.93 and 2 at 3.05 Å) [GeAs₄ tetrahedron, angles 108 to 117°]", "As1": "11 Li at 2.49 to 2.80 Å", "As2": "10 Li at 2.47 to 2.98 Å", "As3": "1 Ge at 2.48 Å and 9 Li at 2.60 to 3.06 Å", "As4": "1 Ge at 2.42 Å and 7 Li at 2.58 to 2.68 Å [AsGeLi₇ cube]", "As5": "6 Li at 2.54 to 2.73 Å and 2 Ge at 2.63 Å [AsLi₆Ge₂ cube]"}, "lowest_mixture_of_other_formulas": [{"formula": "Li5GeAs3", "space_group": "Imm2", "share_of_atoms": 0.529, "formation_energy_eV_per_atom": -0.644, "structure_is_from": "our own calculations"}, {"formula": "Li3As", "space_group": "P6_3/mmc", "share_of_atoms": 0.471, "formation_energy_eV_per_atom": -0.823, "structure_is_from": "the Materials Project"}], "energy_above_that_mixture_meV_per_atom": 14}, "notes_on_the_results": {"notes": ["The states at the Fermi level are averaged over about 0.1 eV. Its bands overlap so little that this average may be what gives it most of them, so they and the Sommerfeld coefficient are only rough.", "Through its 3 to 5 As, each Li shares faces with 0 to 2 Li, edges with 4 to 10 Li and 0 to 2 Ge, and corners with 15 to 20 Li (Li–As–Li 58 to 179°) and 0 to 3 Ge. Through its 4 As, Ge shares edges with 6 Li, and corners with 16 Li and 2 Ge (Ge–As–Ge 108°).", "The relaxed crystal is itself among the listed phases, one built by analogy with a form of Li₁₁TiAs₅.", "No moments survive from a start with parallel spins.", "Any gap is under 0.05 eV, as the valence and conduction bands touch or nearly do.", "Its bands, in r²SCAN, touch or overlap only slightly, and that functional can close a real gap."]}, "run_times": {"relaxation_and_ground_state": ["The learned potential PET-MAD, first guess at the structure, which DFT may not use (17 atoms): 13 s on 4 vCPUs (Intel Xeon).", "r²SCAN single point (17 atoms, 36 k-points, spin-polarised): 25 s on 4 vCPUs (Intel Xeon).", "r²SCAN single point, 3 runs (17 atoms): from 6 s (120 k-points, light settings) to 16 s (400 k-points) on 16 vCPUs (AMD EPYC), summing to 31 s.", "r²SCAN relaxation (17 atoms, 144 k-points, 7 steps): 15 s on 16 vCPUs (AMD EPYC).", "r²SCAN single point with band energies, 3 runs (17 atoms, 180 k-points): from 11 s (bands at 16 k-points) to 23 s (bands at 233 k-points) on 16 vCPUs (AMD EPYC), summing to 50 s.", "Together these used 28 vCPU-minutes."]}}